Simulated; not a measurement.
{"formula": "LaB6", "space_group": "Pm-3m", "property": "the elastic constants, and the bulk, shear and Young's moduli", "method": {"name": "small strains, starting from the crystal as relaxed in optB88-vdW", "program": "VASP 6.6.1", "run_in": "optB88-vdW", "as_run": ["VASP strained the relaxed crystal, in optB88-vdW."], "in_general": "The cell is strained slightly along each independent direction, its atoms are relaxed, and the elastic constants are read from the stresses, in the ground state's own method and magnetic order. The moduli are Hill's means for a dense polycrystal at 0 K. They say how a perfect crystal gives at first, and nothing of when it yields or breaks. Our DFT code, VASP or ABINIT gives the forces and stresses, and our own scripts fit the constants to them. Outside our DFT code they also relax the atoms, and they correct VASP's stress for its cutoff."}, "notes": ["VASP strained the relaxed crystal, in optB88-vdW."], "values": {"bulk_modulus_in_GPa": 175, "shear_modulus_in_GPa": 131, "Young's_modulus_in_GPa": 314}, "structure": {"cell": {"a": 4.155}, "sites": [["La", "1a", 0, 0, 0], ["B", "6f", 0.1995, 0.5, 0.5]], "relaxed_in": "optB88-vdW", "starting_structure": "a measured one from the Crystallography Open Database"}, "notes_on_the_results": {"notes": ["Elastic constants in GPa (atoms relaxed under strains of about 2%): C₁₁ = 468, C₁₂ = 28.0, C₄₄ = 91.2.", "A polycrystal, by Hill's mean: bulk modulus 175 GPa, shear modulus 131 GPa, Young's modulus 314 GPa, Poisson's ratio 0.20."]}, "run_times": {"this_calculation": ["The learned potential PET-OMat, finite-difference Hessian to precondition DFT's relaxation, 2 runs (7 atoms): 13 s each on 4 vCPUs (AMD EPYC).", "VASP, optB88-vdW relaxation in a fixed cell for the elastic constants, 2 runs (7 atoms, 16×16×16 k-mesh): 4.7 min (4 steps) and 5.0 min (3 steps) on 16 vCPUs.", "Together these used 2.6 vCPU-hours."]}}